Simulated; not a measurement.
{"formula": "Sr3Ag9Zn2", "space_group": "Immm", "property": "Bader charges", "method": {"name": "r²SCAN, with Bader's analysis of the density", "program": "our DFT code", "known_error": "In our tests on over 100 crystals, our DFT code's and VASP's mean charges of an element differed by 0.01 e in the median, and by about 0.3 e at most, in perchlorates, where our DFT code's match a calculation with all the electrons."}, "notes": ["Sites are numbered by element in the order of the structure's list, and are given only where an element's atoms differ by 0.05 e or more.", "A Bader charge is not an oxidation state: in a salt it's usually smaller, and in an alloy it also counts how the atoms share the space.", "Our own script averages the atoms' charges, and gives any maximum of the density on a bond between two like atoms of a non-metal or metalloid to those atoms.", "Electrons between the atoms, as in an electride, count as an atom's unless the density has a maximum there."], "values": {"mean_charges_e": {"Sr": 1.4, "Ag": -0.47, "Zn": 0.03}, "charges_of_unlike_sites_e": {"Ag1": -0.41, "Ag2": -0.43, "Ag3": -0.53}, "mean_basin_volumes_Å3": {"Sr": 19.7, "Ag": 24.1, "Zn": 18.3}}, "structure": {"cell": {"a": 4.612, "b": 10.132, "c": 13.369}, "sites": [["Sr", "2a", 0, 0, 0], ["Sr", "4i", 0, 0, 0.3113], ["Ag", "2d", 0.5, 0, 0.5], ["Ag", "8l", 0, 0.2785, 0.1172], ["Ag", "8l", 0, 0.3567, 0.3246], ["Zn", "4h", 0, 0.2287, 0.5]], "relaxed_in": "r²SCAN", "starting_structure": "a calculated one from the Alexandria database"}, "ground_state": {"method": "r²SCAN", "program": "our DFT code", "energy_above_hull_meV_per_atom": 40, "magnetic_order": "none"}, "run_times": {"this_property": ["Our DFT code, r²SCAN single point with Bader charges (14 atoms, 288 k-points): 24 s on 16 vCPUs (Intel Xeon)."]}}